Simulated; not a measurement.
{"formula": "Sr8PtAg2", "space_group": "C2/m", "property": "relaxed structure and formation energy", "method": {"name": "r²SCAN", "program": "our DFT code", "known_error": "On alloys and other crystals with few anions or none in our tests, it missed measured formation enthalpies by 0.05 eV per atom and volumes by 1.5% on average. Its competing phases and elements may have used any of our builds. Put on one zero, their energies agreed within 0.13 meV per atom in nine of ten, but about one magnetic run in fifty ended in another state."}, "notes": ["A learned potential took the relaxation's first steps, and DFT finished it. No distortion of lower symmetry was looked for, except any that an order of spins or orbitals brings, so the crystal may be unstable against one.", "The values with spin–orbit coupling rest on a further run, with no atom moved. All the others leave it out. In our tests on six compounds, our DFT code and VASP differed by 0.01 eV per atom on average in the coupling's effect on the formation energy.", "The hull is built from a list of measured and predicted phases of these elements, in the same method. Most of those were relaxed by a learned potential and then loosely by DFT, which in a few left the potential's cell as it was.", "In our tests the cohesive energies of 22 transition metals missed by 0.4 eV per atom on average, and a compound carries its elements' errors in proportion.", "The states at the Fermi level are averaged over about 0.1 eV.", "A label such as Sr1 counts that element's sites, in the structure's order.", "The formation energy is relative to fcc Sr (ferromagnetic in r²SCAN, unlike the real metal; the moments lower that metal by about 8 meV per Sr atom), fcc Pt and fcc Ag.", "Our list of phases has no other structure of this formula, so none was compared."], "structure": {"cell": {"a": 13.667, "b": 9.877, "c": 7.441, "beta": 108.04}, "sites": [["Sr", "4i", 0.1317, 0, 0.751], ["Sr", "4i", 0.4182, 0, 0.2215], ["Sr", "8j", 0.1421, 0.203, 0.2456], ["Pt", "2a", 0, 0, 0], ["Ag", "4i", 0.3182, 0, 0.5645]], "relaxed_in": "r²SCAN", "before_relaxation": {"source": "a calculated one from the Alexandria database", "space_group": "C2/m", "cell": {"a": 13.71, "b": 9.959, "c": 7.389, "beta": 108.32}, "sites": [["Sr", "4i", 0.1309, 0, 0.7466], ["Sr", "4i", 0.417, 0, 0.215], ["Sr", "8j", 0.1435, 0.2025, 0.2431], ["Pt", "2a", 0, 0, 0], ["Ag", "4i", 0.3207, 0, 0.5665]]}}, "values": {"formation_energy_eV_per_atom": -0.289, "energy_above_hull_meV_per_atom": 39, "cohesive_energy_eV_per_atom": 2.63, "band_gap_eV": 0.0, "states_at_fermi_level_per_eV_per_atom": 0.74, "unenhanced_sommerfeld_coefficient_mJ_per_K2_per_mol_of_atoms": 1.74, "density_g_per_cm3": 3.87, "volume_Å3_per_atom": 43.42, "magnetic_order": "none", "formation_energy_with_spin_orbit_eV_per_atom": -0.277, "band_gap_with_spin_orbit_eV": 0.0, "states_at_fermi_level_with_spin_orbit_per_eV_per_atom": 0.73, "dimensions_of_bonding": 3, "is_polar": false, "nearest_neighbours_Å": {"Sr–Pt": 2.96, "Sr–Ag": 3.23}, "neighbours": {"Sr1": "1 Pt at 2.96 Å and 1 Ag at 3.26 Å (Pt–Sr–Ag 167°)", "Sr2": "2 Ag at 3.25 and 3.46 Å (106° apart) and 8 Sr at 4.06 to 4.43 Å", "Sr3": "1 Pt at 2.99 Å, 2 Ag at 3.23 and 3.45 Å and 10 Sr at 4.01 to 4.43 Å", "Pt": "6 Sr (2 at 2.96 and 4 at 2.99 Å) [octahedron, angles 84 to 96°]", "Ag": "7 Sr at 3.23 to 3.46 Å"}, "lowest_mixture_of_other_formulas": [{"formula": "Sr6Pt", "space_group": "Pnma", "share_of_atoms": 0.636, "formation_energy_eV_per_atom": -0.349, "structure_is_from": "Alexandria"}, {"formula": "SrAg", "space_group": "Pnma", "share_of_atoms": 0.364, "formation_energy_eV_per_atom": -0.289, "structure_is_from": "the Materials Project"}], "energy_above_that_mixture_meV_per_atom": 39}, "notes_on_the_results": {"notes": ["No moments survive from a start with parallel spins."]}, "run_times": {"relaxation_and_ground_state": ["The learned potential PET-MAD, first guess at the structure, which DFT may not use (11 atoms): 11 s on 4 vCPUs (AMD EPYC).", "Our DFT code, r²SCAN single point, 2 runs (11 atoms): 15 s (75 k-points, light settings) and 42 s (24 k-points, spin-polarised) on 4 vCPUs (AMD EPYC).", "Our DFT code, r²SCAN single point (11 atoms, 75 k-points, spin-polarised, light settings): 15 s on 16 vCPUs (AMD EPYC).", "Our DFT code, r²SCAN relaxation, 2 runs (11 atoms): 17 s (80 k-points, 5 steps) and 18 s (175 k-points, 3 steps) on 16 vCPUs (AMD EPYC).", "Our DFT code, r²SCAN single point with band energies (11 atoms, 105 k-points, bands at 162 k-points): 20 s on 16 vCPUs (AMD EPYC).", "Our DFT code, r²SCAN single point with density of states (11 atoms, 36 k-points, 288-point k-mesh for the density of states): 15 s on 16 vCPUs (AMD EPYC).", "Our DFT code, r²SCAN+SOC single point with density of states (11 atoms, 36 k-points, 288-point k-mesh for the density of states): 48 s on 16 vCPUs (AMD EPYC).", "Together these used 40 vCPU-minutes."]}}